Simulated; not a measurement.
{"formula": "Hf3SiC", "space_group": "Cmcm", "property": "optical response and colour of a metal", "method": {"name": "r²SCAN", "program": "dft", "known_error": "In our tests on 21 metals, its reflectance near 633 nm missed the measured one by 4 percentage points in the median, but by 19 to 28 in copper, TiN and AuAl₂, and in an earlier test by 38 in VN."}, "notes": ["The spectrum is that of independent particles, without local fields or spin–orbit coupling. The free electrons' damping isn't calculated, but taken as 0.1 eV. The transitions between bands are smeared by 0.1 eV, and their lifetimes, which would smooth peaks and dips, are left out.", "A reflectance is a flat surface's at normal incidence, and the colour is that of its mirror reflection in daylight. They and ε are means over polarisations. The film is free-standing and has that mean ε, and the sunlight is AM1.5G. The sphere is far smaller than the wavelength, and a value for a range is a mean over photon energy.", "The lowest plasmon is taken as the first energy at which ε₁ rises through zero with an ε₂ under 2, or under 5 if that zero is sharp. The strongest peak of energy loss can lie far higher. Over 8 eV ε₁ often grazes zero, so the plasmon can be many eV wide, and another zero could have counted. Its energy hasn't been tested against measurement."], "values": {"unscreened_plasma_energy_of_free_electrons_eV": 4.08, "least_unscreened_plasma_energy_over_polarisations_eV": 3.25, "polarisation_of_plasmon_and_onset": "along a", "lowest_plasmon_eV": 19.19, "interband_onset_eV": null, "reflectance_percent": {"450 nm": 43, "550 nm": 42, "633 nm": 43, "650 nm": 44}, "permittivity_at_633_nm": {"ε1": 4.6, "ε2": 14}, "interband_ε2": {"0.5 eV": 41, "0.75 eV": 21, "1 eV": 15, "1.25 eV": 16, "1.5 eV": 17, "2 eV": 14, "3 eV": 13, "5 eV": 9.4}, "colour_CIELAB": {"L*": 71, "a*": 1, "b*": -1, "C*": 1}, "sunlight_absorbed_by_an_opaque_piece_percent": 50, "daylight_through_a_10_nm_film_percent": 31, "width_of_hyperbolic_range_eV": 0.0, "absorption_of_a_small_sphere_in_water_um2_per_um3": {"400 to 700 nm": 14, "700 to 1350 nm": 7.2}, "mean_interband_ε2_from_800_to_2500_nm": 20}, "structure": {"cell": {"a": 3.426, "b": 11.041, "c": 8.672}, "sites": [["Hf", "4c", 0, 0.0568, 0.25], ["Hf", "8f", 0, 0.3684, 0.0514], ["Si", "4c", 0, 0.7485, 0.25], ["C", "4a", 0, 0, 0]], "relaxed_in": "r²SCAN", "starting_structure": "a calculated one from the Alexandria database"}, "ground_state": {"method": "r²SCAN", "program": "dft", "energy_above_hull_meV_per_atom": 40, "magnetic_order": "none"}, "notes_on_the_results": {"notes": ["The free electrons' plasma energy is 4.08 eV (5.4 along a, 3.2 along b and 3.3 along c). The plasmon is given for light polarised along a, where the crystal conducts best. That polarisation's ε₁ first rises through zero at 1.46 eV, but with an ε₂ of 12 that is too damped to count as a plasmon. The lowest zero that is sharp, or has little loss, is the plasmon at 19.19 eV.", "For light polarised along a, the ε₂ of the transitions between bands is already over 1 at 0.3 eV, the lowest energy that is looked at, so no onset is given. A clear window, in which it stays under 1 just above the plasmon, is looked for only where the plasmon lies under 5 eV.", "At 633 nm, depending on the polarisation, it reflects 43% along a, 41% along b and 46% along c, a contrast of 4 points by the unrounded values.", "The absorption of a small sphere of it in water has no strong, clear peak between 0.5 and 5 eV, but rises to 47 μm² per μm³ by 5 eV. The sphere's plasmon needs ε₁ near −3.5 and a small ε₂.", "From 5.55 eV to 6.74 eV, ε₁ is negative for one polarisation and positive for another, and that is the widest of several such stretches. But to count as hyperbolic it has to be larger in size than ε₂ in both, and no such range is 0.05 eV wide. Within that stretch it comes nearest at 6.13 eV, where ε is 1.4 + 7.8i along a, −1.5 + 8.5i along b and 0.88 + 8.8i along c."]}, "run_times": {"this_property": ["r²SCAN single point with independent-particle optics (10 atoms, 432 k-points, 80 empty bands): 27 min on 4 vCPUs (AMD EPYC)."]}}